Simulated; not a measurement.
{"formula": "CaNb2O6", "space_group": "Pbcn", "property": "an insulator's quasiparticle gap, as photoemission measures it", "method": {"name": "G₀W₀, starting from the crystal as relaxed in r²SCAN", "program": "dft", "settings": {"start": "r²SCAN"}, "as_run": ["G₀W₀ from r²SCAN, by the DFT code, on the structure that r²SCAN relaxed in the DFT code, with the screening's full dependence on frequency and without spin–orbit coupling or phonons."], "by_quantity": ["band gap, least direct gap: G₀W₀ from r²SCAN"], "in_general": "One step of many-body perturbation theory corrects a starting functional's band edges for screened exchange and correlation. Excitons, phonons and spin–orbit coupling, which usually lower absorption edges, are left out. Started from r²SCAN it averaged 0.1 eV above 24 simple solids' measured gaps, and started from HSE06 0.3, scattering by 0.2. From r²SCAN, shallow filled d levels left gaps too narrow, by 1.4 eV in CuCl and 0.5 in ZnO, probably partly because our basis is incomplete. The DFT code calculates the quasiparticle levels. Our own scripts extrapolate them in plane waves and k-points, interpolate the corrections onto the crystal's denser bands, and for heavy atoms may estimate spin–orbit coupling from its effect in r²SCAN."}, "notes": ["G₀W₀ from r²SCAN, by the DFT code, on the structure that r²SCAN relaxed in the DFT code, with the screening's full dependence on frequency and without spin–orbit coupling or phonons."], "values": {"band_gap_by_G₀W₀_from_r²SCAN_in_eV": 5.79, "least_direct_gap_by_G₀W₀_from_r²SCAN_in_eV": 5.89, "excess_of_the_least_direct_gap_over_the_band_gap_by_G₀W₀_from_r²SCAN_in_eV": 0.1}, "structure": {"cell": {"a": 15.001, "b": 5.784, "c": 5.218}, "sites": [["Ca", "4c", 0, 0.2221, 0.25], ["Nb", "8d", 0.1651, 0.3138, 0.7009], ["O", "8d", 0.0884, 0.0986, 0.5954], ["O", "8d", 0.0997, 0.4304, 0.9916], ["O", "8d", 0.243, 0.3599, 0.3766]], "relaxed_in": "r²SCAN", "starting_structure": "a measured one from the Crystallography Open Database"}, "notes_on_the_results": {"notes": ["Band gap by G₀W₀: 5.79 eV, indirect, from a point near k = (0, 0, 0.32) to Γ. The least direct gap is 5.89 eV, at Γ. Here k is in the reciprocal axes of the conventional cell.", "In r²SCAN, G₀W₀'s two edge states lie 4.22 eV apart. With bare exact exchange in place of r²SCAN's exchange and correlation they would lie 15.0 eV apart, so screening takes back 9.2 eV. The quasiparticles' weights Z are 0.76 at the top and 0.79 at the bottom.", "Convergence: 18 k-points, with the screening and the empty bands cut off at 100 eV, give an unconverged 5.61 eV. Extrapolating the mesh, from 9 and 18 points, changes that by −0.01 eV. Extrapolating the basis, by runs with harder PAW files and cutoffs of up to 260 eV on a coarser mesh, and by a remainder that is fitted to higher cutoffs in small cells, changes it by +0.19 eV. The numerical error is about ±0.07 eV, mostly from the basis.", "Spin–orbit coupling changes r²SCAN's gap by under 0.02 eV."], "on_the_method": {"caveats": ["The numerical error is about ±0.07 eV, mostly from the basis."], "uncertainty_of_the_calculation": {"band gap": "0.07 eV"}}}, "run_times": {"this_calculation": ["G₀W₀@r²SCAN quasiparticle energies with their ground state, 3 runs (36 atoms): from 3.1 min (2 k-points, 1,250 bands, 105 eV screening cutoff) to 13 min (2 k-points, 2,323 bands, 165 eV screening cutoff) on 16 vCPUs, summing to 21 min.", "G₀W₀@r²SCAN quasiparticle energies with their ground state, 2 runs (36 atoms): 15 min (18 k-points, 1,172 bands, 100 eV screening cutoff) and 24 min (2 k-points, 4,454 bands, 260 eV screening cutoff) on 60 vCPUs.", "G₀W₀@r²SCAN quasiparticle energies with their ground state (36 atoms, 2 k-points, 1,172 bands, 100 eV screening cutoff): 5.5 min on 4 vCPUs (Intel Xeon).", "r²SCAN single point with band energies, 2 runs (36 atoms, 24 k-points): 17 s (bands at 6 k-points) and 29 s (bands at 2 k-points) on 4 vCPUs.", "r²SCAN+SOC single point with band energies (36 atoms, 24 k-points, with a search for the band edges over many further k-points): 19 min on 16 vCPUs (AMD EPYC).", "Together these used 50 vCPU-hours."]}}